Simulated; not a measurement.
{"formula": "AgZn2AlTe4", "space_group": "I-42m", "property": "point defect", "of": {"defect": "Mn on Zn's site"}, "method": {"name": "r²SCAN+rVV10 supercell at one k-point, searched from several starting structures in PBEsol, corrected for its size, and set against HSE06's band edges", "program": "VASP 6.6.1, with our DFT code for the band edges and the permittivity, and pydefect 0.10.1 for the correction", "known_error": "Twenty-nine levels of Ti to Cu, nearly all in tetrahedral semiconductors, were 0.2 eV from measured ones on average, but both in gaps of over 3.5 eV were 0.8 too high; formation energies were 0.5 eV off for Schottky and Frenkel pairs, nearly all in halides, and a like calculation of neutral oxygen vacancies was 0.8 eV off."}, "notes": ["Charges from +3 to −3 were calculated, in a supercell of 48 atoms whose images lie 11.5 Å apart. There, at one mean-value k-point, away from Γ, VASP relaxed 34 defect structures with PBEsol, and then, with r²SCAN+rVV10, the best at each charge that the defect held. A relaxation stops, often at its first step in the second functional, once it is predicted to gain under 4 meV more in the first or 8 meV in the second, and that gain is counted. One that runs out of steps may have up to 50 meV left. The size correction (after Kumagai and Oba) uses a static permittivity of 10.0 to 10.1 by axis.", "Where Mn has a partly filled d or f shell, its levels are less sure, since r²SCAN misplaces such a shell.", "Only the nearest neighbours are listed, so longer bonds may be left out.", "The remaining notes are on the crystal's structure and ground state.", "r²SCAN+rVV10 puts Cu's and Ag's filled d levels too high, so such a compound's gap is typically 0.6 to 1.1 eV too narrow, and can close.", "With spin–orbit coupling a gap in r²SCAN+rVV10 is usually too narrow, so it needn't be nearer the real one than the gap without."], "caution": "Some of these results are doubtful; see the notes after them.", "structure": {"cell": {"a": 6.202, "c": 12.129}, "sites": [["Ag", "2a", 0, 0, 0], ["Zn", "4d", 0, 0.5, 0.25], ["Al", "2b", 0, 0, 0.5], ["Te", "8i", 0.2406, 0.2406, 0.3719]], "relaxed_in": "r²SCAN+rVV10", "starting_structure": "a calculated one, made by putting other elements into a structure from the Materials Project or the Crystallography Open Database and relaxing it with the learned potential PET-OMat"}, "values": {"host_band_gap_eV": 2.08, "stable_charges": [0], "transition_levels": [], "formation_energy_with_fermi_level_at_valence_band_top_eV": {"0": 0.06, "-1": 2.53}, "formation_energy_with_fermi_level_in_mid_gap_eV": 0.06, "growth_for_these_energies": {"favours_the_defect": "most", "chemical_potentials_from_elements_at_0_K_eV": {"Mn": -0.75, "Zn": -0.68}, "in_equilibrium_with": ["the phases into which the crystal would decompose, in its place", "solid AgAlTe₂ from the Materials Project", "solid MnTe from our own calculations"]}, "unpaired_electrons": {"0": 5}}, "ground_state": {"method": "r²SCAN+rVV10", "program": "our DFT code", "energy_above_hull_meV_per_atom": 5, "magnetic_order": "none"}, "notes_on_the_results": {"notes": ["Aligned by the mean electrostatic potential, HSE06's valence-band top lies 0.29 eV below r²SCAN+rVV10's, and its conduction-band bottom 0.18 eV above r²SCAN+rVV10's, whose gap is 1.61 eV with the supercell's settings. These values leave out spin–orbit coupling, which narrows the ground state's gap by 0.22 eV. Unless it is said below, a deep level stays put while those edges move, so its depth changes by that edge's shift.", "The defect is neutral at every Fermi level, with no level in the gap. No negative state was found to be stable in the gap (though the crossing (0/−1) lies only 0.39 eV inside the conduction band).", "At a charge of 0, with five unpaired electrons and 97% of the atoms' spin on one Mn, it has 4 Te at 2.72 Å, where Zn had 4 Te at 2.65 Å.", "These energies put the crystal 5 meV per atom above its competing phases of other formulas, which is within the functional's error, so it is taken as level with them, which narrows the chemical potentials' range or fixes them.", "These numbers aren't settled, and are only for information. With the Fermi level at the valence-band top, the formation energy came out at 3.20 eV at a charge of +3.", "With the Fermi level at the valence-band top, the formation energy is 5.66 eV at a charge of −2. By these runs that charge is never stable, and in a larger cell the defect may not keep it.", "Elemental Mn is taken as antiferromagnetic, body-centred cubic δ-Mn. That came out below α-Mn, the real form at room temperature, in the collinear magnetic orders that we calculated."]}, "run_times": {"this_property": ["Our DFT code, r²SCAN single point, 2 runs (8 atoms): 8 s (36 k-points) and 14 s (200 k-points) on 4 vCPUs (Intel Xeon 6975P-C).", "Our DFT code, r²SCAN single point with band energies, 3 runs (8 atoms): from 8 s (36 k-points, bands at 13 k-points) to 22 s (36 k-points, bands at 49 k-points) on 4 vCPUs, summing to 38 s.", "Our DFT code, HSE06 single point with band energies (8 atoms, 75 k-points, bands at 2 k-points): 61 s on 16 vCPUs (Intel Xeon).", "Our DFT code, r²SCAN DFPT Γ-point phonons, permittivity and Born charges with their ground state (8 atoms, 75 k-points, 7×7×7 k-mesh for the density and further k-points of its own for the field's response): 3.4 min on 4 vCPUs (Intel Xeon 6975P-C).", "pydefect, finite-size charge corrections, 36 runs: 2 to 5 s each on 4 vCPUs, summing to 1.9 min.", "Its runs, timed or not, include those on the perfect crystal, and any on an element, but not those behind its hull of competing phases."]}}